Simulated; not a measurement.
{"formula": "C22H24O6S2", "space_group": "P-1", "property": "electric field gradients and quadrupole couplings", "method": {"name": "r²SCAN+rVV10", "program": "dft", "known_error": "In our tests on 74 crystals, 83 quadrupole couplings of various elements lay typically 10% from the measured ones, and within 25% four times in five, though small ones can be far off."}, "notes": ["The gradients are for atoms at rest. Vzz is the tensor's principal value of largest size. A coupling is the size of eQVzz/h, for the isotope's tabulated quadrupole moment Q (Stone, IAEA, INDC(NDS)-0833, 2021). A site's number counts its element's sites in the structure's order.", "Our tests had no ²H. Where water or a CH₃, NH₃ or NH₄ group turns, a measured coupling is an average, and can be far smaller.", "The remaining notes are on the crystal's structure and ground state.", "In a crystal of molecules, the gap in r²SCAN+rVV10 was typically 35 to 45% narrower than by G₀W₀ in our tests."], "caution": "Some of these results are doubtful; see the notes after them.", "values": {"sites": {"C1": {"Vzz_1e21_V_per_m2": -3.54, "asymmetry": 0.14}, "C2": {"Vzz_1e21_V_per_m2": 2.23, "asymmetry": 0.3}, "C3": {"Vzz_1e21_V_per_m2": 3.22, "asymmetry": 0.06}, "C4": {"Vzz_1e21_V_per_m2": 4.53, "asymmetry": 0.04}, "C5": {"Vzz_1e21_V_per_m2": 1.92, "asymmetry": 0.23}, "C6": {"Vzz_1e21_V_per_m2": -3.54, "asymmetry": 0.9}, "C7": {"Vzz_1e21_V_per_m2": 4.45, "asymmetry": 0.32}, "C8": {"Vzz_1e21_V_per_m2": 2.06, "asymmetry": 0.75}, "C9": {"Vzz_1e21_V_per_m2": 2.13, "asymmetry": 0.57}, "C10": {"Vzz_1e21_V_per_m2": 2.71, "asymmetry": 0.34}, "C11": {"Vzz_1e21_V_per_m2": 2.85, "asymmetry": 0.12}, "H1": {"Vzz_1e21_V_per_m2": 2.65, "asymmetry": 0.09, "isotope": "2H", "quadrupole_coupling_size_MHz": 0.183, "highest_NQR_line_MHz": 0.141}, "H2": {"Vzz_1e21_V_per_m2": 2.76, "asymmetry": 0.06, "isotope": "2H", "quadrupole_coupling_size_MHz": 0.191, "highest_NQR_line_MHz": 0.146}, "H3": {"Vzz_1e21_V_per_m2": 2.65, "asymmetry": 0.09, "isotope": "2H", "quadrupole_coupling_size_MHz": 0.183, "highest_NQR_line_MHz": 0.142}, "H4": {"Vzz_1e21_V_per_m2": 2.6, "asymmetry": 0.06, "isotope": "2H", "quadrupole_coupling_size_MHz": 0.179, "highest_NQR_line_MHz": 0.137}, "H5": {"Vzz_1e21_V_per_m2": 2.89, "asymmetry": 0.06, "isotope": "2H", "quadrupole_coupling_size_MHz": 0.2, "highest_NQR_line_MHz": 0.153}, "H6": {"Vzz_1e21_V_per_m2": 2.71, "asymmetry": 0.03, "isotope": "2H", "quadrupole_coupling_size_MHz": 0.187, "highest_NQR_line_MHz": 0.142}, "H7": {"Vzz_1e21_V_per_m2": 2.74, "asymmetry": 0.04, "isotope": "2H", "quadrupole_coupling_size_MHz": 0.189, "highest_NQR_line_MHz": 0.144}, "H8": {"Vzz_1e21_V_per_m2": 2.9, "asymmetry": 0.08, "isotope": "2H", "quadrupole_coupling_size_MHz": 0.2, "highest_NQR_line_MHz": 0.154}, "H9": {"Vzz_1e21_V_per_m2": 2.73, "asymmetry": 0.1, "isotope": "2H", "quadrupole_coupling_size_MHz": 0.189, "highest_NQR_line_MHz": 0.147}, "H10": {"Vzz_1e21_V_per_m2": 2.68, "asymmetry": 0.03, "isotope": "2H", "quadrupole_coupling_size_MHz": 0.185, "highest_NQR_line_MHz": 0.14}, "H11": {"Vzz_1e21_V_per_m2": 2.88, "asymmetry": 0.06, "isotope": "2H", "quadrupole_coupling_size_MHz": 0.199, "highest_NQR_line_MHz": 0.152}, "H12": {"Vzz_1e21_V_per_m2": 2.76, "asymmetry": 0.03, "isotope": "2H", "quadrupole_coupling_size_MHz": 0.191, "highest_NQR_line_MHz": 0.145}, "O1": {"Vzz_1e21_V_per_m2": -14.7, "asymmetry": 0.04, "Vzz_axis": "at 89° to its shortest bond (to C)", "isotope": "17O", "quadrupole_coupling_size_MHz": 9.07, "highest_NQR_line_MHz": 2.72}, "O2": {"Vzz_1e21_V_per_m2": 17.4, "asymmetry": 0.73, "Vzz_axis": "at 31° to its shortest bond (to C)", "isotope": "17O", "quadrupole_coupling_size_MHz": 10.8, "highest_NQR_line_MHz": 2.98}, "O3": {"Vzz_1e21_V_per_m2": 15.8, "asymmetry": 0.51, "Vzz_axis": "at 32° to its shortest bond (to C)", "isotope": "17O", "quadrupole_coupling_size_MHz": 9.81, "highest_NQR_line_MHz": 2.81}, "S": {"Vzz_1e21_V_per_m2": -25.9, "asymmetry": 0.65, "isotope": "33S", "quadrupole_coupling_size_MHz": 43.4, "highest_NQR_line_MHz": 23.2}}}, "structure": {"cell": {"a": 5.522, "b": 7.252, "c": 12.322, "alpha": 90.37, "beta": 93.38, "gamma": 100.49}, "sites": [["C", "2i", 0.0147, 0.2736, 0.1286], ["C", "2i", 0.0233, 0.688, 0.7632], ["C", "2i", 0.164, 0.4186, 0.3022], ["C", "2i", 0.171, 0.8286, 0.0459], ["C", "2i", 0.2467, 0.335, 0.0884], ["C", "2i", 0.2913, 0.8538, 0.4922], ["C", "2i", 0.325, 0.0101, 0.4114], ["C", "2i", 0.3689, 0.9323, 0.2998], ["C", "2i", 0.3938, 0.4879, 0.2622], ["C", "2i", 0.4111, 0.3925, 0.6658], ["C", "2i", 0.4328, 0.4416, 0.1554], ["H", "2i", 0.0354, 0.9101, 0.0714], ["H", "2i", 0.1304, 0.448, 0.3858], ["H", "2i", 0.1263, 0.6861, 0.0769], ["H", "2i", 0.1555, 0.0678, 0.4055], ["H", "2i", 0.2021, 0.7392, 0.732], ["H", "2i", 0.2166, 0.8188, 0.2746], ["H", "2i", 0.232, 0.435, 0.669], ["H", "2i", 0.2836, 0.2994, 0.0062], ["H", "2i", 0.355, 0.8943, 0.0773], ["H", "2i", 0.3719, 0.0462, 0.242], ["H", "2i", 0.3879, 0.5112, 0.8764], ["H", "2i", 0.4584, 0.4001, 0.5811], ["O", "2i", 0.1063, 0.7353, 0.4862], ["O", "2i", 0.1828, 0.8244, 0.9306], ["O", "2i", 0.4788, 0.8341, 0.5621], ["S", "2i", 0.3393, 0.1468, 0.7064]], "relaxed_in": "r²SCAN+rVV10", "starting_structure": "a measured one from the Crystallography Open Database"}, "ground_state": {"method": "r²SCAN+rVV10", "program": "dft", "energy_above_hull_meV_per_atom": 199, "magnetic_order": "none"}, "notes_on_the_results": {"notes": ["By Löwdin's projections, O1's p orbital along the axis of Vzz holds 1.81 electrons, and the two across it 1.47 each on average; O2's p orbital along the axis of Vzz holds 1.25 electrons, and the two across it 1.73 each on average; O3's p orbital along the axis of Vzz holds 1.26 electrons, and the two across it 1.71 each on average. These counts move charge from anions to cations, so they compare only between sites with like neighbours, and to about 0.03 electron. In our tests such counts followed large changes of a gradient, but not always those of about 10%.", "Where the asymmetry is near 1, Vzz's sign and axis say little."]}, "run_times": {"this_property": ["r²SCAN+rVV10 single point with electric field gradients (54 atoms, 96 k-points): 23 s on 16 vCPUs (Intel Xeon).", "r²SCAN+rVV10 single point (54 atoms, 96 k-points): 36 s on 16 vCPUs (Intel Xeon).", "Together these used 16 vCPU-minutes."]}}